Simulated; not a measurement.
{"formula": "CaGe2O5", "space_group": "Pbam", "property": "point defect", "of": {"defect": "interstitial Ge"}, "method": {"name": "r²SCAN supercell at one k-point, searched from several starting structures in PBEsol, relaxed in VASP, given its energies by single points in our DFT code, corrected for its size, and set against HSE06's band edges", "program": "VASP 6.6.1 for the supercells' structures, with our DFT code for their energies, our DFT code for the band edges and the permittivity, and pydefect 0.10.1 for the correction", "known_error": "This sort of defect wasn't checked systematically, but donors' levels deeper than 0.1 eV were 0.4 eV from measured ones on average, and anion vacancies' 0.6 eV; formation energies were 0.5 eV off for Schottky and Frenkel pairs, nearly all in halides, and a like calculation of neutral oxygen vacancies was 0.8 eV off. All those tests but the oxygen vacancies' had VASP's energies for the supercells, and not our DFT code's. The cells weren't relaxed again in our DFT code, which would usually change the energies only slightly. A capture's relaxation and emission peak are more sensitive to that."}, "notes": ["Charges from +4 to 0 were calculated, in a supercell of 128 atoms whose images lie 11.4 Å apart. There, at one mean-value k-point, away from Γ, VASP relaxed 19 defect structures with PBEsol, and then, with r²SCAN, the best at each charge that the defect held. A relaxation stops, often at its first step in the second functional, once it is predicted to gain under 4 meV more in the first or 8 meV in the second, and that gain is counted. One that runs out of steps may have up to 50 meV left. The size correction (after Kumagai and Oba) uses a static permittivity of 9.2 to 10.8 by axis.", "The remaining notes are on the crystal's structure and ground state.", "The measured crystal that matches it was made under high pressure, and may be only metastable at normal pressure.", "The gap in r²SCAN is typically 20 to 30% too narrow, by our tests."], "caution": "Some of these results are doubtful; see the notes after them.", "values": {"host_band_gap_eV": 4.88, "stable_charges": [4, 2, 0], "further_charges_may_be_stable": true, "transition_levels": [{"charges": "+4/+2", "above_valence_band_eV": 2.75, "below_conduction_band_eV": 2.13}, {"charges": "+2/0", "above_valence_band_eV": 3.51, "below_conduction_band_eV": 1.37}], "formation_energy_with_fermi_level_at_valence_band_top_eV": {"+4": -7.1, "+3": -3.53, "+2": -1.61, "+1": 2.22, "0": 5.42}, "formation_energy_with_fermi_level_in_mid_gap_eV": 2.65, "growth_for_these_energies": {"favours_the_defect": "most", "chemical_potentials_from_elements_at_0_K_eV": {"Ge": 0.0}, "in_equilibrium_with": ["elemental Ge"]}, "opposite_growth": {"chemical_potentials_from_elements_at_0_K_eV": {"Ge": -3.4}, "in_equilibrium_with": ["O₂ gas at 1000 K and 1 bar", "solid CaGeO₃ from the Materials Project"], "adds_to_formation_energy_eV": 3.4}, "capture_of_a_carrier": {"charge_before": 0, "captures": "hole", "zero_phonon_line_eV": 3.19, "relaxation_energy_eV": 1.19, "mean_phonon_energy_meV": 62, "huang_rhys_factor": null, "classical_barrier_to_nonradiative_capture_eV": null, "emission_peak_if_radiative_eV": 2.01, "emission_width_at_300_K_eV": 0.7}}, "structure": {"cell": {"a": 7.314, "b": 8.294, "c": 5.722}, "sites": [["Ca", "4g", 0.1352, 0.3337, 0], ["Ge", "4e", 0, 0, 0.2466], ["Ge", "4h", 0.1086, 0.6458, 0.5], ["O", "4f", 0, 0.5, 0.2918], ["O", "4g", 0.1573, 0.0552, 0], ["O", "4h", 0.1567, 0.0719, 0.5], ["O", "8i", 0.1057, 0.7926, 0.2602]], "relaxed_in": "r²SCAN", "starting_structure": "a measured one from the Crystallography Open Database"}, "ground_state": {"method": "r²SCAN", "program": "our DFT code", "energy_above_hull_meV_per_atom": 0, "magnetic_order": "none"}, "notes_on_the_results": {"notes": ["Aligned by the mean electrostatic potential, HSE06's valence-band top lies 0.79 eV below r²SCAN's, and its conduction-band bottom 0.33 eV above r²SCAN's, whose gap is 3.76 eV with the supercell's settings. Unless it is said below, a deep level stays put while those edges move, so its depth changes by that edge's shift.", "The formation energies and levels are from single points in our DFT code with r²SCAN, at the same k-point, on the structures that VASP relaxed: the perfect cell's and the defect's at charges of +4, +3, +2, +1 and 0. The elements' energies are our DFT code's too, as the chemical potentials are. The structures, the spins, the orbitals that decide which states count and the relaxation that follows a capture are VASP's. So are r²SCAN's own gap and band edges above, and the energy by which the perfect crystal traps a carrier, which therefore compares only roughly with the energies here.", "The level (+4/+2) takes more than one electron at once (negative U), and there the charge +3 lies 0.82 eV higher. The level (+2/0) takes more than one electron at once (negative U), and there the charge +1 lies 0.32 eV higher.", "At a charge of +2, it has 3 O at 1.91 Å. At a charge of +4, it has 5 O at 1.78 to 1.85 Å. At a charge of 0, it has 3 O at 1.88 to 2.14 Å and 1 Ge at 2.29 Å.", "At a charge of 0 the defect can capture a hole from the valence-band top, which frees 3.19 eV. The atoms then move, by 3.7 amu^½ Å in mass-weighted distance, and give 1.19 eV to phonons, so the emission peaks at 2.01 eV. Of that relaxation, 0.31 eV is the correction for the cell's size, mostly for the ions' polarisation beyond it. The motion and its forces are only those within the cell. By the forces that set off that motion, the phonons' mean energy is 62 meV. That makes the band 0.64 eV wide at half its height in the cold, and 0.70 eV at 300 K. The classical barrier to capture and the Huang–Rhys factor are too sensitive to the small forces that were left on the initial structure to be given. Any error in HSE06's gap passes into these energies. This capture is at the level (+1/0), 3.19 eV above the valence-band top and 1.68 eV below the conduction-band bottom. That isn't among the levels above, since the state at a charge of +1 misses being stable by 0.32 eV where it comes nearest. In that state, with one unpaired electron and 38% of the atoms' spin on one Ge, it has 3 O at 1.88 to 1.96 Å. Stiff modes rule the phonons' mean energy, so a Huang–Rhys factor made from it would be a lower bound. The hole is taken from its band's edge, though by this method it first traps itself in this crystal, by 0.86 eV, which would lower the zero-phonon line by as much. In our tests in GaN, this method's emission peaks were 0.15 to 0.9 eV too low.", "No run was made at a negative charge, since the search stops where PBEsol shows no level of the defect's own for more electrons, so such a state isn't ruled out.", "O₂ is taken as no richer than at 1000 K and 1 bar, and all else is at 0 K. With the Fermi level less than 1.77 eV above the valence-band top its energy is below zero, so it would form until it had pushed the Fermi level back.", "The size correction reaches 2.8 eV, so the energy at a charge of +4 and +3 is less sure. Each charge's spin was chosen in PBEsol, at a k-point that splits degenerate levels, so a higher one may be the true one. Only its likeliest places were calculated, so a lower one may have been missed. Only the nearest neighbours are listed, so longer bonds may be left out. HSE06 often makes so wide a gap too narrow, by a few tenths of an eV or, in the widest, by over 2 eV, so levels may lie further from one edge or both than is given, and one just inside the true gap may be missed. The edges' error also passes into the formation energies of charged states, and of those with a shallow or localised carrier."]}, "run_times": {"this_property": ["Our DFT code, r²SCAN single point, 7 runs: from 15 s (32 atoms, 24 k-points) to 3.6 min (129 atoms, 1 k-point, spin-polarised, charged cell) on 4 vCPUs, summing to 13 min.", "Our DFT code, HSE06 single point with band energies (32 atoms, 16 k-points, bands at 1 k-point): 75 s on 16 vCPUs (AMD EPYC).", "Our DFT code, r²SCAN single point with band energies (32 atoms, 60 k-points, bands at 4 k-points): 20 s on 4 vCPUs (AMD EPYC).", "Our DFT code, r²SCAN DFPT Γ-point phonons, permittivity and Born charges with their ground state (32 atoms, 24 k-points, further k-points of its own for the field's response): 90 s on 16 vCPUs (AMD EPYC).", "pydefect, finite-size charge corrections, 21 runs: 2 to 3 s each on 4 vCPUs, summing to 54 s.", "Its runs, timed or not, include those on the perfect crystal, and any on an element, but not those behind its hull of competing phases."]}}